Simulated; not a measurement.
{"formula": "CuO", "space_group": "C2/m", "property": "magnetic ground state among collinear orders", "method": {"name": "r²SCAN+U (U = 3 eV on Cu)", "program": "our DFT code", "known_error": "It can choose the wrong order, or give one to a crystal that really has none, and on three antiferromagnets of divalent Cu in our tests, r²SCAN with a U made the strongest coupling 1.3 to 1.9 times the measured one. Its competing phases and elements may have used any of our builds. Put on one zero, their energies agreed within 0.13 meV per atom in nine of ten, but about one magnetic run in fifty ended in another state."}, "notes": ["The moments are spins alone, and a site's is that within a sphere whose radius is about 0.4 of its atom's shortest bond.", "A label such as Cu1 counts that element's sites, in the structure's order.", "In our tests on ten oxides and oxychlorides of divalent Cu, the gap in r²SCAN with a U missed measured ones by 0.4 eV on average, and was from 1.0 too narrow to 0.4 too wide."], "caution": "Some of these results are doubtful; see the notes after them.", "structure": {"cell": {"a": 5.459, "b": 2.867, "c": 5.524, "beta": 114.92}, "sites": [["Cu", "2a", 0, 0, 0], ["Cu", "2d", 0, 0.5, 0.5], ["O", "4i", 0.1712, 0, 0.7596]], "relaxed_in": "r²SCAN+U (U = 3 eV on Cu)", "starting_structure": "a calculated one from the Alexandria database"}, "values": {"magnetic_order": "antiferromagnetic", "kind_of_order_is_decided_in_this_method": true, "net_moment_μB_per_formula_unit": 0.0, "site_moments_μB": {"Cu1": [0.66, -0.66], "Cu2": [0.64, -0.64], "O": [0.16, -0.16]}, "list_of_orders": [{"order": "the ground state's order (spins opposed in none of the Cu1–Cu1 pairs at 2.87 Å, all of the Cu1–Cu2 pairs at 2.95 Å, all of the Cu1–Cu1 pairs at 3.08 Å, all of the Cu2–Cu2 pairs at 3.08 Å and all of the Cu1–Cu2 pairs at 4.11 Å)", "energy_meV_per_magnetic_atom": -41}, {"order": "spins opposed in all of the Cu1–Cu1 pairs at 2.87 Å, none of the Cu1–Cu2 pairs at 2.95 Å, half of the Cu1–Cu1 pairs at 3.08 Å, half of the Cu2–Cu2 pairs at 3.08 Å and all of the Cu1–Cu2 pairs at 4.11 Å", "energy_meV_per_magnetic_atom": -33}, {"order": "spins opposed in none of the Cu1–Cu1 pairs at 2.87 Å, all of the Cu1–Cu2 pairs at 2.95 Å, none of the Cu1–Cu1 pairs at 3.08 Å, none of the Cu2–Cu2 pairs at 3.08 Å and all of the Cu1–Cu2 pairs at 4.11 Å", "energy_meV_per_magnetic_atom": -29}, {"order": "parallel spins", "energy_meV_per_magnetic_atom": 0}]}, "ground_state": {"method": "r²SCAN+U", "program": "our DFT code", "energy_above_hull_meV_per_atom": 77}, "repeats": [{"of": "relaxation and ground state", "report": ["VASP relaxed CuO again in r²SCAN+U, from our DFT code's structure and magnetic order, with VASP's own PAW files. Our DFT code's values are in brackets.", "It has space group C2/m, with a = 5.419 Å (5.459 Å), b = 2.869 Å (2.867 Å), c = 5.481 Å (5.524 Å), β = 114.48° (114.92°), and no atom shifted by more than 0.034 Å within the cell.", "Formation energy: −0.730 eV per atom (−0.736).", "Volume: 9.69 Å³ per atom (9.80).", "Gap: 0.69 eV (0.34).", "Largest site moment: 0.70 μB (0.66).", "VASP's U acts within its atomic spheres, on other orbitals than our DFT code's, so the codes differ more than they would without a U. In our tests VASP's gaps were 0.1 to 0.4 eV larger with divalent Cu, and up to 0.3 smaller with monovalent. It bound monovalent Cu more weakly against divalent, by 0.3 to 0.5 eV for each Cu atom, where our DFT code matches the measured enthalpies by which its U was chosen. VASP's fitted energies for Cu and O were matched to our DFT code's results, so the formation energies agree partly by construction.", "The repeat ended in the magnetic order that it was started in.", "VASP can't search for the lowest filling of the d orbitals, so it was started from the one that our DFT code found, and kept that. Started from free atoms instead, it finds the same filling."], "run_times": {"this_calculation": ["The learned potential PET-OMat, finite-difference Hessian to precondition DFT's relaxation (8 atoms): 13 s on 4 vCPUs (AMD EPYC).", "VASP, r²SCAN+U relaxation (8 atoms, 480 k-points, spin-polarised, 4 steps): 19 min on 16 vCPUs (AMD EPYC).", "VASP, r²SCAN+U single point (8 atoms, 480 k-points, spin-polarised): 5.8 min on 16 vCPUs (AMD EPYC).", "VASP, r²SCAN+U single point with band energies (8 atoms, 480 k-points, bands at 441 k-points, spin-polarised): 11 min on 16 vCPUs (AMD EPYC).", "Together these used 9.7 vCPU-hours."]}}], "notes_on_the_results": {"notes": ["By their coarse meshes of k-points, the list's energies can be several meV off.", "The crystal lies 77 meV per atom above another structure of this formula, one from the Materials Project in space group C2/c. That structure was calculated in its measured magnetic order, which our search of orders doesn't reach.", "Spins are parallel out to 2.87 Å, and opposed in all of the Cu1–Cu2 pairs at 2.95 Å and in all of the Cu1–Cu1 pairs at 3.08 Å. The spins form alternating (100) layers, 2.5 Å apart. The pairs that O bridges at over 140° are Cu–O–Cu at 4.12 Å (156°), all opposed.", "This is the lowest state found from 12 collinear starts. The list's distances and energies, per Cu, are from rougher runs with fewer k-points, on the structure relaxed from parallel spins. With the two compared states relaxed and with the full k-points, this state lies 42 meV per Cu below parallel spins. The list leaves out further states, from −25 up.", "The electrons with a U may settle in several states, and this is the lowest that a search found in this cell."]}}